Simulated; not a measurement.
{"formula": "Rb2KNbOF5", "space_group": "I4mm", "property": "orbital make-up of the electronic states", "method": {"name": "r²SCAN, with Löwdin's projections of the states", "program": "our DFT code", "known_error": "In our tests on 61 crystals, our DFT code and VASP agreed within 0.05 eV on a centre and 1 point on a share nine times in ten, but another choice of orbitals often changes a share by 10 to 60% of itself, and typically moves a centre by 0.1 eV, or by 0.3 for an early metal's d and 0.7 for a metal's p."}, "notes": ["Our DFT code projects the states on free atoms' orbitals, made orthogonal by Löwdin's method, and our own script averages over energy, so counts and shares are approximate.", "A shell's centre is the mean energy of the middle 80% of its filled states, over all its element's atoms, and its marks are the means around their 10% and 90% points. Its count includes its share of the bonds, so a formally empty shell has one too.", "What a shell has below the lowest energy that is counted, as in the 2s bands of N, O and F, is left out, so its count can be short.", "Energies are from the valence-band top, and states are counted down to −12 eV, or −17 for Rb 4p and K 3p. A shell may have gaps between its marks, so its centre is a mean and needn't be a level. Weight in a distant band can pull a mark far out, and the centre too.", "The shares of the highest filled and the lowest empty state are means over any states that are degenerate with them. Those within 0.3 eV can differ, since a flatter band nearby can outweigh that state.", "The rest of the states lies in shells that aren't named, such as most elements' outer s, or in no orbital, as between the atoms. Most metals' empty p shells aren't projected on, so their neighbours' counts and shares take in part of that weight.", "These states are calculated without spin–orbit coupling, which would split Rb 4p.", "The remaining notes are on the crystal's structure and ground state.", "r²SCAN can choose the wrong magnetic order, or give one to a crystal that really has none."], "caution": "The crystal's structure or ground state is in some doubt; see the notes after the results.", "values": {"filled_shells": {"Rb 4p": {"electrons_per_atom": 6.0, "centre_eV": -12.63, "lower_mark_eV": -12.7, "upper_mark_eV": -12.6}, "K 3p": {"electrons_per_atom": 6.0, "centre_eV": -14.31, "lower_mark_eV": -14.3, "upper_mark_eV": -14.2}, "Nb 4d": {"electrons_per_atom": 2.7, "centre_eV": -4.99, "lower_mark_eV": -7.7, "upper_mark_eV": 0.0}, "O 2p": {"electrons_per_atom": 4.8, "centre_eV": -4.73, "lower_mark_eV": -6.0, "upper_mark_eV": -4.6}, "F 2p": {"electrons_per_atom": 5.7, "centre_eV": -6.52, "lower_mark_eV": -7.5, "upper_mark_eV": -5.6}}, "shares_within_0.3_eV_of_the_valence_band_top_percent": {"Nb 4d": 80, "F 2p": 16, "the rest": 4}, "shares_within_0.3_eV_of_the_conduction_band_bottom_percent": {"Nb 4d": 66, "O 2p": 16, "F 2p": 7, "the rest": 11}, "shares_of_the_highest_filled_state_percent": {"Nb 4d": 81, "F 2p": 17, "the rest": 2}, "shares_of_the_lowest_empty_state_percent": {"Nb 4d": 65, "O 2p": 15, "F 2p": 6, "the rest": 14}, "other_spins_edge_below_the_valence_band_top_eV": 4.52, "other_spins_edge_above_the_conduction_band_bottom_eV": 0.09, "top_and_bottom_have_opposite_spins": false}, "structure": {"cell": {"a": 6.43, "c": 9.048}, "sites": [["Rb", "4b", 0, 0.5, 0], ["K", "2a", 0, 0, 0.2377], ["Nb", "2a", 0, 0, 0.7514], ["O", "2a", 0, 0, 0.9482], ["F", "2a", 0, 0, 0.516], ["F", "8c", 0.2251, 0.2251, 0.7203]], "relaxed_in": "r²SCAN", "starting_structure": "a calculated one from the Alexandria database"}, "ground_state": {"method": "r²SCAN", "program": "our DFT code", "energy_above_hull_meV_per_atom": 27, "magnetic_order": "ferromagnetic", "kind_of_order_is_decided_in_this_method": false}, "notes_on_the_results": {"notes": ["The highest energy at which Rb 4p holds most of the states is −12.51 eV, and the next band begins 4.60 eV above that. The highest energy at which K 3p holds most of the states is −14.21 eV, and the next band begins 1.40 eV above that.", "The remaining notes are on the crystal's structure and ground state.", "The magnetic order is undecided, since the lowest states are too close to rank with confidence.", "The gap depends on the order: in r²SCAN and on the same k-points, another state, with opposed spins and no net moment, has a gap that is 0.06 eV wider.", "Without a U, the gap in r²SCAN of a compound with moments on an open d shell can be several times too narrow."]}, "run_times": {"this_property": ["Our DFT code, r²SCAN single point with density of states (10 atoms, 6×6×6 k-mesh, 12×12×12 k-mesh for the density of states, spin-polarised): 48 s on 16 vCPUs (Intel Xeon)."]}}